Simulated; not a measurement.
{"formula": "ZrGeTe4", "space_group": "Cmc2_1", "property": "Seebeck coefficient against doping and temperature", "of": {"carriers": "holes"}, "method": {"name": "Boltzmann equation at a constant relaxation time, on r²SCAN's bands with spin–orbit coupling and without rVV10", "program": "The DFT code and BoltzTraP2 26.3.1", "known_error": "In our tests on 18 doped crystals with gaps under 1 eV in r²SCAN, it missed 76 measured coefficients by 24 μV/K in the median, and nine in ten by under 100. Our checks add no k-points between the lines that a note describes, so a value can occasionally be off by several times what they show, above all where many bands cross near an edge, as in a supercell."}, "notes": ["Each mass is that of one parabolic band with as many holes and the same conductivity or Seebeck coefficient. Those are of the holes alone, and count the undoped crystal's own among them.", "The values without an axis are for grains of all orientations side by side.", "While one sign of carrier conducts, the coefficient depends on how the relaxation time changes with energy, and not on its length. The second set of values has scattering in proportion to the density of states, which in doped crystals missed measurements by more, nearly always falling short, and sometimes had the wrong sign.", "Doping only moves the Fermi level in the static crystal's bands, which is crude at 10²¹ per cm³. Phonon drag and polarons are left out, and whether the crystal can be so doped or so heated isn't calculated."], "caution": "Some of these results are doubtful; see the notes after them.", "values": {"net_doping_per_cm3": [1e+18, 1e+19, 1e+20, 1e+21], "seebeck_coefficient_microvolt_per_K": {"300 K": [382, 197, 83, 38], "600 K": [156, 310, 169, 67], "900 K": [-7, 150, 225, 92]}, "seebeck_coefficient_with_scattering_by_density_of_states_microvolt_per_K": {"300 K": [317, 130, 16, 15], "600 K": [230, 217, 63, 23], "900 K": [81, 154, 112, 30]}, "seebeck_coefficient_by_axis_microvolt_per_K": {"a": {"300 K": [388, 206, 108, 50], "600 K": [111, 348, 214, 86], "900 K": [-18, 161, 270, 114]}, "b": {"300 K": [393, 208, 79, 25], "600 K": [104, 300, 148, 39], "900 K": [-50, 102, 192, 56]}, "c": {"300 K": [374, 188, 63, 6], "600 K": [226, 283, 130, 18], "900 K": [37, 161, 174, null]}}, "conductivity_over_relaxation_time_1e18_per_ohm_m_s": {"300 K": [0.061, 0.57, 4.0, 26], "600 K": [0.1, 0.44, 3.6, 24], "900 K": [0.6, 0.68, 3.2, 22]}, "conductivity_over_relaxation_time_by_axis_1e18_per_ohm_m_s": {"a": {"300 K": [0.056, 0.53, 4.3, 52], "600 K": [0.12, 0.49, 4.6, 49], "900 K": [0.88, 0.97, 4.8, 46]}, "b": {"300 K": [0.033, 0.32, 2.5, 10], "600 K": [0.062, 0.25, 2.0, 8.9], "900 K": [0.35, 0.38, 1.6, 7.9]}, "c": {"300 K": [0.095, 0.87, 5.1, 17], "600 K": [0.12, 0.58, 4.1, 15], "900 K": [0.58, 0.7, 3.1, 13]}}, "undoped_seebeck_coefficient_microvolt_per_K": {"300 K": -41, "600 K": -47, "900 K": -27}, "undoped_seebeck_coefficient_with_scattering_by_density_of_states_microvolt_per_K": {"300 K": 250, "600 K": 118, "900 K": 69}, "undoped_seebeck_coefficient_by_axis_microvolt_per_K": {"a": {"300 K": -192, "600 K": -115, "900 K": -41}, "b": {"300 K": -188, "600 K": -101, "900 K": -69}, "c": {"300 K": 174, "600 K": 62, "900 K": 19}}, "undoped_conductivity_over_relaxation_time_1e18_per_ohm_m_s": {"300 K": 0.0008, "600 K": 0.093, "900 K": 0.6}, "undoped_conductivity_over_relaxation_time_by_axis_1e18_per_ohm_m_s": {"a": {"300 K": 0.00089, "600 K": 0.12, "900 K": 0.88}, "b": {"300 K": 0.00053, "600 K": 0.06, "900 K": 0.35}, "c": {"300 K": 0.00098, "600 K": 0.1, "900 K": 0.57}}, "undoped_carriers_of_each_sign_per_cm3": {"300 K": 6400000000000000.0, "600 K": 1e+18, "900 K": 8.5e+18}, "fermi_level_below_the_valence_band_top_eV": {"300 K": [-0.05, 0.02, 0.13, 0.35], "600 K": [-0.15, -0.05, 0.1, 0.34], "900 K": [-0.16, -0.12, 0.04, 0.32]}, "conductivity_mass_in_electron_masses": {"300 K": [0.46, 0.49, 0.71, 1.1], "600 K": [0.63, 0.65, 0.78, 1.2], "900 K": [0.82, 0.82, 0.9, 1.3]}, "seebeck_mass_in_electron_masses": {"300 K": [0.42, 0.43, 0.62, 1.3], "600 K": [0.59, 0.61, 0.79, 1.1], "900 K": [null, 0.81, 0.9, 1.1]}, "highest_power_factor_over_relaxation_time_1e10_W_per_m_K2_s": {"300 K": 5.7, "600 K": 15, "900 K": 23}, "doping_at_that_power_factor_per_cm3": {"300 K": 5e+20, "600 K": 5e+20, "900 K": 5e+20}, "seebeck_coefficient_at_that_power_factor_microvolt_per_K": {"300 K": 62, "600 K": 105, "900 K": 138}, "with_a_coefficient_of_at_least_100_microvolt_per_K": {"highest_power_factor_over_relaxation_time_1e10_W_per_m_K2_s": {"300 K": 2.6}, "doping_at_that_power_factor_per_cm3": {"300 K": 6e+19}, "seebeck_coefficient_at_that_power_factor_microvolt_per_K": {"300 K": 100}}, "gap_of_these_bands_eV": 0.38}, "structure": {"cell": {"a": 4.007, "b": 16.194, "c": 11.078}, "sites": [["Zr", "4a", 0, 0.1529, 0], ["Ge", "4a", 0, 0.2716, 0.1911], ["Te", "4a", 0, 0.1208, 0.7264], ["Te", "4a", 0, 0.2217, 0.4233], ["Te", "4a", 0, 0.3994, 0.6859], ["Te", "4a", 0, 0.4815, 0.4698]], "relaxed_in": "r²SCAN+rVV10", "starting_structure": "a measured one from the Crystallography Open Database"}, "ground_state": {"method": "r²SCAN+rVV10", "program": "dft", "energy_above_hull_meV_per_atom": 0, "magnetic_order": "none"}, "notes_on_the_results": {"notes": ["The undoped crystal's own electrons and holes change the coefficient by 10 μV/K or more up to 10¹⁹ per cm³ at 600 K and up to 10¹⁹ at 900 K, and the second set's often at heavier doping and lower temperature too. Those values, of which some even have their sign reversed, hang on the gap, and on giving electrons and holes the same relaxation time. r²SCAN usually makes a gap too narrow. HSE06 gives these bands a gap of 0.62 eV.", "The bands have a gap of 0.38 eV, against a gap of 0.48 eV without spin–orbit coupling.", "Within 0.3 eV of their top, the valence bands have maxima at the zone-boundary point k = (0, 1, 0) (one valley) and at the zone-boundary point k = (0, 1, 0) (one valley, 0.22 eV lower). Here k is in the reciprocal axes of the conventional cell. Valleys with a barrier of under 15 meV between them count as one. Where two bands cross, the interpolation can make the crossing look like a valley.", "The sums count the calculated bands' states within 1.2 eV of the band edges, with BoltzTraP2's limit on the Fermi function's argument (fd._FD_XMAX) set to 60. For the second set, our script finds the mean squared velocity at each energy in bins of 0.005 meV, on up to eight randomly shifted k-meshes.", "BoltzTraP2 interpolated the bands from 305 k-points that symmetry leaves distinct, and misses further points near the edges by about 2 meV. The crystal's lattice planes lie up to 11.1 Å apart, so each k-point near a band edge was put on a line of 12 across the zone, at right angles to those planes. As a check, the sums were repeated with lines of half as many, and with a Fourier series that is smoother from one line to the next, each time with other random shifts. That changes the given tables of Seebeck coefficients and conductivities by 5% or less, with a coefficient's size taken as at least 86 μV/K and at most 500. Any that it changes by over 5%, or doesn't give, is null, as is an axis's coefficient wherever its conductivity is. So is any mass or power factor that rests on one, or itself changes by over 10%, or whose best doping isn't settled. A Seebeck mass is also null where the coefficient is under 10 μV/K in size.", "The undoped values hang on the gap, and the coefficient above all on the assumption that electrons and holes have the same relaxation time. At 300, 600 and 900 K the two sets disagree even in its sign, so the bands alone don't settle it. At 300 K they hold only for a perfect crystal, since a real one's defects can outnumber so few carriers.", "The highest power factor is sought among the dopings of 10¹⁷ to 10²¹ per cm³ that give the coefficient the carriers' own sign, and leave the Fermi level within 0.5 eV of the gap. At 300 K its coefficient is under 100 μV/K in size, so the carriers' own conduction of heat would leave a poor thermoelectric.", "The remaining notes are on the crystal's structure and ground state.", "In r²SCAN+rVV10, a gap as narrow as this crystal's is often half the real one, or less."]}, "run_times": {"this_property": ["r²SCAN single point, 2 runs (12 atoms): 9 s (24 k-points) and 18 s (120 k-points) on 4 vCPUs (AMD EPYC).", "r²SCAN single point with band energies (12 atoms, 81 k-points, bands at 100 k-points): 24 s on 16 vCPUs (AMD EPYC).", "r²SCAN single point with band energies (12 atoms, 81 k-points, bands at 18 k-points): 30 s on 4 vCPUs (AMD EPYC).", "r²SCAN+SOC single point with band energies, 3 runs (12 atoms, 81 k-points): from 44 s (bands at 28 k-points) to 76 s (bands at 68 k-points) on 16 vCPUs (AMD EPYC), summing to 2.9 min.", "r²SCAN+SOC single point with band energies (12 atoms, 81 k-points, bands at 183 k-points): 6.4 min on 16 vCPUs (Intel Xeon).", "BoltzTraP2, band interpolation and Boltzmann transport, 3 runs (12 atoms, 24 bands): from 18 s to 19 s (both of those: 305 irreducible k-points) on 4 vCPUs (AMD EPYC), summing to 55 s.", "BoltzTraP2, band interpolation and search for valleys (12 atoms, 24 bands, 128 irreducible k-points): 2 s on 4 vCPUs (Intel Xeon).", "Together these used 2.7 vCPU-hours."]}}